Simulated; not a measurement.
{"formula": "Eu4Bi3", "space_group": "I-43d", "property": "altermagnetism and spin splitting", "method": {"name": "r²SCAN+rVV10", "program": "dft", "known_error": "Its classing of a given order agreed with a second analysis for all 137 antiferromagnets in our tests, so it is as sure as the calculated order and structure."}, "notes": ["The values leave out spin–orbit coupling.", "The remaining notes are on the crystal's structure and ground state.", "r²SCAN can make the volume of a compound of divalent Eu 5% too small."], "caution": "Some of these results are doubtful; see the notes after them.", "structure": {"cell": {"a": 9.81}, "sites": [["Eu", "16c", 0.0725, 0.0725, 0.0725], ["Bi", "12a", 0.375, 0, 0.25]], "relaxed_in": "r²SCAN+rVV10", "starting_structure": "a calculated one from the Materials Project"}, "values": {"is_altermagnet": false, "largest_spin_moment_within_a_sphere_μB": 6.83, "best_other_order_less_best_altermagnet_meV_per_magnetic_atom": -2.4}, "ground_state": {"method": "r²SCAN+rVV10", "program": "dft", "energy_above_hull_meV_per_atom": 0, "magnetic_order": "antiferromagnetic", "kind_of_order_is_decided_in_this_method": false}, "notes_on_the_results": {"notes": ["In the calculated order, spins are opposed in 1/3 of the Eu–Eu pairs at 3.76 Å and in half at 4.25 Å. The real crystal's pattern can be another.", "It isn't an altermagnet, since a translation takes one spin's atoms to the other's, which makes the two spins' bands the same at every k-point. Of the orders that were searched, the best altermagnet lies within 4 meV per Eu of it, which is too close to rank. That compares the best order of each sort on the structure and k-points of the search's rougher runs, and so leaves out what each gains by relaxing.", "The remaining notes are on the crystal's structure and ground state.", "The magnetic order is undecided, since the lowest states are too close to rank with confidence.", "r²SCAN puts europium's filled 4f states too high, which often closes a gap. In that functional the crystal's electrons nearly fill whole bands, so the real one may well be a semiconductor.", "Spin–orbit coupling takes the ground state's density of states at the Fermi level from 1.36 to 2.80 per eV per atom. So large a change may come from a sharp peak, and is then unreliable.", "r²SCAN+rVV10 can choose the wrong magnetic order in a metal."]}}